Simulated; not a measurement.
{"formula": "Sc4GaGeO", "space_group": "Cmcm", "property": "Bader charges", "method": {"name": "r²SCAN, with Bader's analysis of the density", "program": "our DFT code", "known_error": "In our tests on over 100 crystals, our DFT code's and VASP's mean charges of an element differed by 0.01 e in the median, and by about 0.3 e at most, in perchlorates, where our DFT code's match a calculation with all the electrons."}, "notes": ["Sites are numbered by element in the order of the structure's list, and are given only where an element's atoms differ by 0.05 e or more.", "A Bader charge is not an oxidation state: in a salt it's usually smaller, and in an alloy it also counts how the atoms share the space.", "Our own script averages the atoms' charges, and gives any maximum of the density on a bond between two like atoms of a non-metal or metalloid to those atoms.", "Electrons between the atoms, as in an electride, count as an atom's unless the density has a maximum there."], "caution": "The crystal's structure or ground state is in some doubt; see the notes after the results.", "structure": {"cell": {"a": 5.904, "b": 14.685, "c": 5.904}, "sites": [["Sc", "4c", 0, 0.0793, 0.25], ["Sc", "4c", 0, 0.4204, 0.25], ["Sc", "8d", 0.25, 0.25, 0], ["Ga", "4c", 0, 0.6116, 0.25], ["Ge", "4c", 0, 0.8879, 0.25], ["O", "4c", 0, 0.2522, 0.25]], "relaxed_in": "r²SCAN", "starting_structure": "a calculated one from the Alexandria database"}, "values": {"mean_charges_e": {"Sc": 1.49, "Ga": -2.22, "Ge": -2.23, "O": -1.52}, "charges_of_unlike_sites_e": {"Sc1": 1.51, "Sc2": 1.53, "Sc3": 1.47}, "mean_basin_volumes_Å3": {"Sc": 12.1, "Ga": 33.9, "Ge": 34.1, "O": 11.7}}, "ground_state": {"method": "r²SCAN", "program": "our DFT code", "energy_above_hull_meV_per_atom": 74, "magnetic_order": "ferromagnetic"}, "notes_on_the_results": {"notes": ["The remaining notes are on the crystal's structure and ground state.", "DFT often gives a metal weak moments that the real one lacks, so this one's may not be real."]}, "run_times": {"this_property": ["Our DFT code, r²SCAN single point with Bader charges (14 atoms, 420 k-points, spin-polarised): 66 s on 16 vCPUs (Intel Xeon)."]}}